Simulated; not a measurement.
{"formula": "Rb3LiNp3S8", "space_group": "R-3m", "property": "magnetic ordering temperature, exchange couplings and magnons", "method": {"name": "r²SCAN linear response, with a classical Monte Carlo", "program": "The DFT code and UppASD 6.0.2", "known_error": "Our tests had too few crystals with such spins to give its error."}, "notes": ["These values belong to the calculated collinear order, which may well not be the real one, and another order would have others.", "The spins are turned slightly, with all the electrons free to relax, and the energy is mapped on E = −Σ J e·e over pairs of unit vectors, so a positive J favours parallel spins.", "The response is on a k-mesh of 24 points, with 312 empty bands and a smearing of 0.05 eV.", "The Curie–Weiss temperature is much rougher than an ordering temperature, and can have the wrong sign where couplings compete.", "With the same couplings, quantum spins S would have mean-field and Curie–Weiss temperatures (S + 1)/S times as large as these classical ones.", "The remaining notes are on the crystal's structure and ground state.", "A partly filled 5f shell has several states in r²SCAN, and a calculation can end in one that is up to 0.1 eV per atom above the lowest, with another gap and another ranking of the magnetic orders.", "The ground state's moments on neptunium are the spins alone, without the orbital moments that spin–orbit coupling brings. The real moments on neptunium, and their order, may be quite different, or they may vanish.", "r²SCAN puts the filled 5f levels of neptunium too high and the empty ones too low, so the real gap may be much wider than r²SCAN's.", "With spin–orbit coupling a gap in r²SCAN+rVV10 is usually too narrow, so it needn't be nearer the real one than the gap without.", "r²SCAN+rVV10 can choose the wrong magnetic order, or give one to a crystal that really has none."], "caution": "Some of these results are doubtful; see the notes after them.", "values": {"neel_temperature_K": null}, "structure": {"cell": {"a": 8.037, "c": 22.838}, "sites": [["Rb", "9d", 0.5, 0, 0.5], ["Li", "3a", 0, 0, 0], ["Np", "9e", 0.5, 0, 0], ["S", "6c", 0, 0, 0.2675], ["S", "18h", 0.1606, 0.8394, 0.6049]], "relaxed_in": "r²SCAN+rVV10", "starting_structure": "a calculated one from the Alexandria database"}, "ground_state": {"method": "r²SCAN+rVV10", "program": "dft", "energy_above_hull_meV_per_atom": 54, "magnetic_order": "antiferromagnetic"}, "notes_on_the_results": {"notes": ["Because of the f moments of Np, none of the figures below is given as a value.", "In this calculation it is an insulator. Its spins are Np 2.96 μB, with what they induce around them. Spin–orbit coupling is left out, and the functional describes the f moments of Np badly, so what follows may be far from the truth.", "The chief couplings in meV, each with the first atom's number of such neighbours and how their spins lie: Np–Np +10.1 (2.67 at 4.02 Å, half opposed), +5.9 (1.33 at 4.02 Å, opposed), +0.16 (2.67 at 6.96 Å, half opposed), 0.00 (1.33 at 6.96 Å, parallel), −0.20 to +0.26 (6 at 8.04 Å, 67% opposed).", "All of one atom's couplings add up to: Np −7.80 meV. In such a sum each counts as positive where it favours this order. The model fades them out between 7 and 14 Å, and each sum is of the faded ones, though the chief couplings are given whole. Pairs that the crystal's symmetry relates have different couplings in this order, which no Heisenberg model on a rigid lattice would give. One cause may be that the order strains the cell, so that the pairs' lengths differ from those listed by up to 0.02 Å. The couplings are therefore averaged, and then add up to: Np −11.4 meV. In the model, parallel spins lie 23 meV per spin below this order, with the structure held.", "Cooled in UppASD, the model ends in another collinear order, 23 meV per spin below this order. In that state the Np–Np pairs at 4.02 Å that are opposed in this order have a mean cosine of +1.00, and the Np–Np pairs at 8.04 Å that are opposed in this order have a mean cosine of +1.00. That is for the averaged couplings. With those that were calculated, a small turn lowers this order's energy markedly, so a canted state or another order may lie lower.", "In a classical Monte Carlo (UppASD) the cooled state orders at 51 K, against 135 K in mean field. That state isn't the collinear order that was calculated. Couplings from small turns may not hold so far from the calculated order, so they suggest only that turning some spins would lower it. In one direction its order has next to no stiffness, since its layers or chains are hardly coupled or since couplings cancel, and a lone layer or chain of such spins never quite orders. So the Monte Carlo's figure is only an estimate: the temperature at which the order spreads across the finite sample that was simulated, or across one of its layers. Whether and where the real crystal orders would depend on its anisotropy and on quantum fluctuations, which are left out. The Curie–Weiss temperature is +135 K for these classical spins.", "The remaining notes are on the crystal's structure and ground state.", "In its magnetic order, a distortion strains the crystal by up to 0.2% and shifts atoms by up to 0.01 Å, which is averaged out in the structure that is given."]}, "run_times": {"this_property": ["r²SCAN single point (30 atoms, 18 k-points, spin-polarised, light settings): 6.1 min on 16 vCPUs (Intel Xeon).", "r²SCAN single point with exchange couplings (30 atoms, 24 k-points, spin-polarised): 15 min on 32 vCPUs (Intel Xeon).", "UppASD, classical Heisenberg Monte Carlo temperature scan with the model's ground state (6 spins and 228 couplings per cell, supercells of some thousands of spins): 87 s on 16 vCPUs (Intel Xeon).", "Together these used 10 vCPU-hours."]}}